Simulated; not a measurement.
{"formula": "LaPaN2Se", "space_group": "I4mm", "property": "relaxed structure and formation energy", "method": {"name": "r²SCAN", "program": "dft", "known_error": "On compounds of Pa to Cm in our tests, with or without rVV10, it missed over 50 measured formation enthalpies by 0.07 to 0.08 eV per atom and 147 volumes by 2.2% on average. Its competing phases and elements may have used any of our builds. Put on one zero, their energies agreed within 0.13 meV per atom in nine of ten, but about one magnetic run in fifty ended in another state."}, "notes": ["A learned potential took the relaxation's first steps, and DFT finished it. No distortion of lower symmetry was looked for, except any that an order of spins or orbitals brings, so the crystal may be unstable against one.", "The values with spin–orbit coupling rest on a further run, with no atom moved. All the others leave it out. With Pa to Cm we haven't tested the coupling's effect on the formation energy against measurement, and it can differ much between functionals and between programs.", "The hull is built from a list of measured and predicted phases of these elements, in the same method. Most of those were relaxed by a learned potential and then loosely by DFT, which in a few left the potential's cell as it was.", "In our tests the cohesive energies of Th to Cm missed by up to 1 eV per atom.", "Few compounds of Pa have been made, so a missing competing phase is likelier than usual.", "Protactinium has no stable isotope, so this crystal is radioactive.", "The gap in r²SCAN is typically 20 to 30% too narrow, by our tests."], "values": {"formation_energy_eV_per_atom": -2.042, "energy_above_hull_meV_per_atom": 48, "cohesive_energy_eV_per_atom": 6.52, "band_gap_eV": 1.78, "gap_is_direct": false, "least_direct_gap_eV": 1.88, "density_g_per_cm3": 8.08, "volume_Å3_per_atom": 19.6, "magnetic_order": "none", "formation_energy_with_spin_orbit_eV_per_atom": -2.053, "band_gap_with_spin_orbit_eV": 1.69, "least_direct_gap_with_spin_orbit_eV": 1.7, "dimensions_of_bonding": 3, "is_polar": true, "nearest_neighbours_Å": {"Pa–N": 2.19, "La–N": 2.43, "La–Se": 3.4}, "neighbours": {"La": "4 N at 2.43 Å, 4 Se at 3.40 Å, 5 Pa (4 at 3.66 and 1 at 3.94 Å) and 4 La at 3.94 Å [LaN₄Se₄ square antiprism]", "Pa": "4 N at 2.19 Å, 4 Se at 3.42 Å, 5 La (4 at 3.66 and 1 at 3.94 Å) and 4 Pa at 3.94 Å", "N": "2 Pa at 2.19 Å (128° apart) and 2 La at 2.43 Å", "Se": "4 La at 3.40 Å and 4 Pa at 3.42 Å"}, "lowest_mixture_of_other_formulas": [{"formula": "La3NSe3", "space_group": "Pnma", "share_of_atoms": 0.467, "formation_energy_eV_per_atom": -2.227, "structure_is_by_analogy": true}, {"formula": "Pa7N12", "space_group": "R-3", "share_of_atoms": 0.372, "formation_energy_eV_per_atom": -1.9, "structure_is_by_analogy": true}, {"formula": "Pa16N25", "space_group": "R3", "share_of_atoms": 0.161, "formation_energy_eV_per_atom": -1.964, "structure_is_by_analogy": true}], "energy_above_that_mixture_meV_per_atom": 21}, "structure": {"cell": {"a": 3.942, "c": 12.613}, "sites": [["La", "2a", 0, 0, 0], ["Pa", "2a", 0, 0, 0.3122], ["N", "4b", 0, 0.5, 0.3878], ["Se", "2a", 0, 0, 0.6546]], "relaxed_in": "r²SCAN", "before_relaxation": {"source": "a calculated one from the Alexandria database", "space_group": "I4mm", "cell": {"a": 3.949, "c": 12.637}, "sites": [["La", "2a", 0, 0, 0], ["Pa", "2a", 0, 0, 0.3123], ["N", "4b", 0, 0.5, 0.3889], ["Se", "2a", 0, 0, 0.6567]]}}, "notes_on_the_results": {"notes": ["Through its 4 N and 4 Se, La shares faces with 4 La and 1 Pa, edges with 8 Pa, and corners with 4 La and 4 Pa. Through its 4 N and 4 Se, Pa shares faces with 1 La and 4 Pa, edges with 8 La, and corners with 4 La and 4 Pa.", "The formation energy is relative to double hcp La, tetragonal Pa, N₂ molecules and trigonal Se.", "The crystal lies 48 meV per atom above another structure of this formula, one from our own calculations in space group Amm2. That structure has a formation energy of −2.089 eV per atom and 20.6 Å³ per atom, and is listed with 5 atoms in its primitive cell. On its own mesh of k-points, that structure's gap is 2.1 eV in r²SCAN.", "No moments survive from a start with parallel spins.", "The band gap is indirect, from the zone-boundary point k = (0.5, 0.5, 0.5) to Γ. The least direct gap lies at Γ. Here k is in the reciprocal axes of the conventional cell."]}, "run_times": {"relaxation_and_ground_state": ["The learned potential PET-MAD, first guess at the structure, which DFT may not use (5 atoms): 12 s on 4 vCPUs (Intel Xeon).", "r²SCAN single point, 3 runs (5 atoms): from 4 s (75 k-points) to 10 s (100 k-points, spin-polarised) on 4 vCPUs, summing to 20 s.", "r²SCAN relaxation (5 atoms, 100 k-points, 7 steps): 7 s on 4 vCPUs (AMD EPYC).", "r²SCAN single point with band energies, 2 runs (5 atoms, 100 k-points): 4 s (bands at 14 k-points) and 8 s (bands at 60 k-points) on 4 vCPUs.", "r²SCAN+SOC single point with band energies (5 atoms, 75 k-points, bands at 8 k-points): 8 s on 4 vCPUs (Intel Xeon).", "Together these used 3.9 vCPU-minutes."]}}